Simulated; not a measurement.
{"formula": "Sc5Mg4", "space_group": "I4/mmm", "property": "magnetic ground state among collinear orders", "method": {"name": "r²SCAN", "program": "dft", "known_error": "On metals with no moment on V to Ni or in an f shell in our tests, it told rightly whether a magnet has a net moment or is an antiferromagnet in 4 of 7, gave moments to 7 of 18 that have no magnetic order, and made weak magnets' moments several times too large. Its competing phases and elements may have used any of our builds. Put on one zero, their energies agreed within 0.13 meV per atom in nine of ten, but about one magnetic run in fifty ended in another state."}, "notes": ["The moments are spins alone, and a site's is that within a sphere whose radius is about 0.4 of its atom's shortest bond.", "A label such as Sc1 counts that element's sites, in the structure's order.", "r²SCAN can give a metal moments that are too large, or that the real one lacks, and can choose the wrong order."], "caution": "Some of these results are doubtful; see the notes after them.", "structure": {"cell": {"a": 9.601, "c": 4.67}, "sites": [["Sc", "2a", 0, 0, 0], ["Sc", "8h", 0.3352, 0.3352, 0], ["Mg", "8i", 0.3367, 0, 0]], "relaxed_in": "r²SCAN", "starting_structure": "a calculated one from the Alexandria database"}, "values": {"magnetic_order": "antiferromagnetic", "kind_of_order_is_decided_in_this_method": false, "net_moment_μB_per_formula_unit": 0.0, "site_moments_μB": {"Sc1": [0.61, -0.61], "Sc2": [0.44, -0.44]}, "list_of_orders": [{"order": "parallel spins", "energy_meV_per_magnetic_atom": 0}, {"order": "the ground state's order (spins opposed in none of the Sc2–Sc2 pairs at 3.20 Å, none of the Sc1–Sc2 pairs at 3.23 Å, all of the Sc2–Sc2 pairs at 3.26 Å and all of the Sc1–Sc2 pairs at 4.57 Å)", "energy_meV_per_magnetic_atom": 0.4}, {"order": "spins opposed in half of the Sc2–Sc2 pairs at 3.20 Å, half of the Sc1–Sc2 pairs at 3.23 Å, half of the Sc2–Sc2 pairs at 3.26 Å and all of the Sc1–Sc2 pairs at 4.57 Å (0.3 μB on Sc)", "energy_meV_per_magnetic_atom": 8.0}]}, "ground_state": {"method": "r²SCAN", "program": "dft", "energy_above_hull_meV_per_atom": 46}, "notes_on_the_results": {"notes": ["By their coarse meshes of k-points, the list's energies can be several meV off.", "The magnetic order is undecided, since the lowest states are too close to rank with confidence. One of them has a net moment of 3.1 μB per formula unit, and the values are for another. Spins are parallel out to 3.23 Å, and opposed in all of the Sc2–Sc2 pairs at 3.29 Å and in none at 4.48 Å. The spins form (100) layers 1.6 Å apart, three up and three down.", "This is the lowest state found from 15 collinear starts. The list's distances and energies, per Sc, are from rougher runs with fewer k-points, on the structure relaxed from parallel spins. With the two compared states relaxed and with the full k-points, this state lies 0.9 meV per Sc below parallel spins. The list leaves out further states, from +13.6 up."]}}